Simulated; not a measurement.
{"film": "amorphous InGaZnO₄ of low density (4.75 g/cm³)", "defect": "one added H", "method": "Plane-wave PAW DFT in VASP 6.6.1, with the potentials In_d, Ga_d_GW, Zn, O and H, at 450 eV, in a periodic amorphous cell of about 72 metal atoms, made self-consistent at the one k-point (¼, ¼, ¼). Each run begins with a rough one in PBEsol, which in a charged cell gives a BRMIX warning, as it starts from neutral atoms. Every run is a single point at a structure that r²SCAN relaxed in our DFT code, in a cell that a learned potential had quenched. A defect's structure is a minimum from a search about one site. It needn't be the lowest there, nor its charge the stable one. The cell has one defect for about 100 O, and a uniform background cancels any charge. Its O are matched to the perfect film's by the least movement, which also names any vacant site, and a distance from the defect is from the nearest of that site and its H. r²SCAN and LAK are meta-GGAs, and HSE06 is a screened hybrid. A shift is a core electron's binding energy, as XPS sees it, less its element's mean in the perfect cell. An initial-state shift has no hole, and is that of the depth of r²SCAN's 1s level, for the metals too. A shift with the hole comes from the cost in total energy of taking an electron from one atom's O 1s, In 3d, Ga 2p or Zn 2p shell and out of the cell, while the valence electrons relax, without spin, and the atoms and the other core electrons are held. That cost less the 1s level's depth is set against its mean over eight O, or two atoms of that metal, drawn at random from the perfect cell, and the difference is added to the initial-state shift. A defect's cell is aligned with the perfect one on the levels of the half of the atoms that lie furthest from the defect. The atoms described are any hydroxyl's O, the nearest metal to any H on metal and, where electrons are trapped, the nearby metal or pair of metals whose spheres gain most s electrons in r²SCAN. Beside an H, those must also match the metals that hold the electrons in our DFT code. If that leaves no O or no metal, the most changed one is added, which is that within 4 Å whose 1s level the defect moves most, up or down. In, Ga and Zn count as bonded to O within 2.65, 2.35 and 2.5 Å, and to H within 2.45, 2.2 and 2.25, and H to O within 1.3.", "film's_making": "The film is modelled by 8 cubic, periodic and stoichiometric cells of 168 atoms, with no surface and no hydrogen of their own. A learned potential cooled each from a melt, at 10 K/ps from 1,900 to 700 K, in a swollen box that it then released, which left it less dense, with wider voids. r²SCAN relaxed the cells to zero pressure, though a cube keeps a shear stress of about 1 GPa, and aged them: it put a vacancy (neutral, and +2) or a proton at each O, or a hydride beside each metal atom, relaxed, undid that and relaxed again, and kept any form that was over 0.04 eV lower with no O–O or metal–metal bond. A wider search can still find lower ones. A sputtered or ALD film isn't made so, and its structure may differ.", "known_errors": "An initial-state shift can have the wrong sign beside a defect: in our first 450 or so defects, r²SCAN's hole added 0.4 to 1.0 eV at a hydroxyl, and took 0.3 to 1.0 eV from a metal with trapped electrons, 0.2 ± 0.1 from a hydride's metal and 0.1 ± 0.2 from an O beside a vacancy. Beside a charged defect that was alone, with no free carriers, the shifts would be roughly 0.2 eV higher for each positive charge and lower for each negative one, which can be 100% of them, and that isn't added. The few drawn atoms leave the zero of the shifts with a hole unsure by about 0.04 eV, or 8% of a shift of 0.5 eV. In five defects' cells, a cutoff of 600 eV or four k-points moved r²SCAN's shifts by at most 0.01 eV, or 2% of their mean size. Between gases, such shifts were within about 5% of those of PySCF with all electrons, though each metal had only two or three gases. No larger cell was tried, and no second code has repeated a film.", "lab_check": "Against hydroxyls' measured O 1s shifts in eight crystalline hydroxides and oxyhydroxides, r²SCAN's were 14% (0.16 eV) off on average, mostly too small, which passes our bar of 25%. LAK's and HSE06's were 12% off. In amorphous InGaZnO₄, ZnGa₂O₄ and ZnAl₂O₄, seven separations of O 1s from a metal's line, less the same in that metal's own oxide, were 92% (0.23 eV) off in r²SCAN, which misses that bar, though the sources themselves scatter by 0.1 to 0.3 eV. The shifts of metal–metal bonds in GaSe and InSe had the right sign and were 33% too small, but are too few for a test. No shift at a vacancy or a hydride was checked.", "series": "XPS shifts: added H atoms in amorphous InGaZnO₄ of low density (4.75 g/cm³)", "cell": {"name": "cell 3, site 133", "atoms_with_no_defect": "In24 Ga24 Zn24 O96", "side_Å": 13.65, "film's_density_g/cm³": 4.75}, "charge": "+1", "hydrogen_is": "a hydroxyl", "atoms_within_4_Å_of_the_defect_or_described_below,_by_their_numbers_in_this_cell,_xyz_in_Å": "H 168: 0.00 0.00 0.00; O 87: -0.82 -0.28 0.44; O 98: 0.58 2.33 0.31; Zn 57: -1.24 -2.24 -0.49; In 1: -1.55 2.04 0.62; In 12: -0.19 -0.54 2.59; O 107: 1.66 0.40 2.23; O 133: 2.79 -1.56 0.46; O 154: 0.49 -3.18 -0.35; Ga 44: 1.22 2.23 2.09; O 102: -0.50 1.72 2.90; O 77: -1.85 2.49 -1.44; Ga 33: 1.71 -2.96 1.03; O 72: 0.86 -2.40 2.57; O 101: -3.26 -0.22 -1.63; Ga 40: 3.22 -0.44 1.85; O 80: -2.17 -1.35 2.84; O 106: -1.73 -2.40 -2.42", "about_this_form": ["The film doesn't go back once this defect is undone, so its changes include a lasting rearrangement."], "atoms": [{"line": "O 1s of atom 87", "is": "a hydroxyl's O", "neighbours_(and_how_many_O_each_metal_has)": "Zn at 2.21 Å (4 O), In at 2.26 Å (6 O), In at 2.43 Å (6 O); H at 0.973 Å", "from_the_defect_Å": 0.97, "in_the_perfect_film": "Zn at 1.97 Å (4 O), In at 2.03 Å (4 O), In at 2.15 Å (6 O)", "moved_from_there_Å": 0.27, "initial-state_shift_in_r²SCAN_eV": 1.06, "of_which_the_change_from_the_perfect_film_eV": 1.36, "shift_with_the_hole_eV": {"r²SCAN": 1.59, "LAK": 1.72, "HSE06": 1.61}}, {"line": "Zn 2p of atom 57", "is": "the most changed metal within 4 Å", "neighbours": "O at 1.94, 1.96, 2.00 and 2.21 Å; nearest metal Ga at 3.08 Å", "from_the_defect_Å": 2.61, "in_the_perfect_film": "O at 1.97, 1.99, 2.00 and 2.02 Å; nearest metal Ga at 3.15 Å", "moved_from_there_Å": 0.09, "initial-state_shift_in_r²SCAN_eV": 0.27, "of_which_the_change_from_the_perfect_film_eV": 0.44, "shift_with_the_hole_eV": {"r²SCAN": 0.4, "LAK": 0.43, "HSE06": 0.44}}], "other_atoms_within_4_Å": {"columns": "the atom (and its neighbours), its distance from the defect in Å, its initial-state shift in r²SCAN, and the change in that from the perfect film, in eV", "rows": ["O 98 (In2Ga) 2.42 -0.26 -0.19", "In 1 (6 O, was 4 O) 2.63 0.78 0.36", "In 12 (6 O) 2.65 0.04 0.17", "O 107 (InGa2) 2.81 -0.33 0.20", "O 133 (Ga2Zn) 3.23 -0.22 0.17", "O 154 (Ga2Zn) 3.24 0.37 0.17", "Ga 44 (5 O) 3.29 -0.07 0.08", "O 102 (In2GaZn, was InGaZn) 3.41 0.19 0.50", "O 77 (In2Ga) 3.42 -0.17 -0.12", "Ga 33 (4 O) 3.57 -0.17 0.09", "O 72 (In2Ga) 3.62 -0.04 0.10", "O 101 (Ga3) 3.65 0.79 -0.07", "Ga 40 (4 O) 3.73 -0.29 0.06", "O 80 (In2GaZn) 3.82 0.35 0.12", "O 106 (Ga2Zn) 3.82 0.35 0.03"]}, "initial-state_shifts_in_r²SCAN_of_the_cell's_95_O_other_than_a_hydroxyl's": {"mean_change_from_the_perfect_film_of_the_10_within_4_Å_eV": 0.09, "greatest_eV": {"here": 0.79, "at_the_same_sites_in_the_perfect_film": 0.85}, "number_over_+0.8_eV": {"here": 0, "at_the_same_sites_in_the_perfect_film": 1}}, "rough_addition_to_the_shifts_beside_the_defect_if_it_were_alone,_with_no_background_or_free_carriers,_as_a_point_charge_in_the_film's_calculated_static_permittivity_eV": 0.31, "mean_seconds_for_one_hole_on_16_vCPUs,_with_the_last_two_starting_from_r²SCAN's_orbitals": {"the start in PBEsol": 284, "r²SCAN": 431, "LAK": 530, "HSE06": 2313}, "run_times": ["r²SCAN ground state, with core levels and field gradients, in VASP, 2 runs (168 to 169 atoms): 514 to 928 s each on 16 vCPUs (AMD EPYC, Intel Xeon).", "single points with a core hole in r²SCAN, then LAK, then HSE06, in VASP, 2 runs (169 atoms): 3,319 to 3,800 s each on 16 vCPUs (Intel Xeon).", "LAK ground state, with core levels and field gradients, in VASP (169 atoms): 1,211 s on 16 vCPUs (Intel Xeon).", "HSE06 ground state, with core levels and field gradients, in VASP (169 atoms): 2,987 s on 16 vCPUs (AMD EPYC)."]}